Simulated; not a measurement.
{"formula": "ZrCoSb", "space_group": "F-43m", "property": "refractive index and optical absorption", "method": {"name": "r²SCAN by independent particles, moved to HSE06's gap, without excitons, local fields, phonons or spin–orbit coupling", "program": "dft", "known_error": "In our tests on 54 crystals with direct gaps over 1.2 eV, it missed the refractive index measured below the gap by 3% on average, while Abbe numbers were about a quarter too high, and absorption near the edge was often only half the measured."}, "notes": ["If p, d or f levels of Sb form a band edge, spin–orbit coupling mixes them, which can brighten a weak or forbidden transition, though not one that parity forbids.", "The onsets share the error of HSE06's gap. In our tests on eight compounds of Cr, Fe, Co or Ni without moments, HSE06's gap was always wider than the measured one, by 0.5 to 2.3 eV, about as much as it lay above plain r²SCAN's.", "Coordinates of k are in the reciprocal axes of the conventional cell.", "The remaining notes are on the crystal's structure and ground state.", "The gap in r²SCAN is typically 20 to 30% too narrow, by our tests."], "caution": "Some of these results are doubtful; see the notes after them.", "values": {"refractive_index_at_long_wavelengths": 3.88, "electronic_permittivity": 15.1, "refractive_index_at_589_nm": 4.7, "abbe_number": null, "onset_of_direct_absorption_at_1_per_μm_eV": 2.52, "onset_above_band_gap_eV": 0.96, "onset_of_direct_absorption_at_10_per_μm_eV": 2.58, "direct_absorption_at_589_nm_per_μm": 0, "efficiency_of_an_ideal_solar_cell_0.5_μm_thick_by_direct_absorption_percent": 6.7}, "structure": {"cell": {"a": 6.065}, "sites": [["Zr", "4a", 0, 0, 0], ["Co", "4c", 0.25, 0.25, 0.25], ["Sb", "4b", 0.5, 0.5, 0.5]], "relaxed_in": "r²SCAN", "starting_structure": "a calculated one from the Open Quantum Materials Database"}, "ground_state": {"method": "r²SCAN", "program": "dft", "energy_above_hull_meV_per_atom": 0, "magnetic_order": "none"}, "notes_on_the_results": {"notes": ["Every transition is moved up by 0.56 eV, which makes the least direct gap 2.52 eV, as in HSE06. The band gap in HSE06 is 1.57 eV, and without phonons nothing is absorbed between the two.", "The transition across r²SCAN's least direct gap, at a point near k = (1, 0.08, 0), is weak: its Kane energy 2|p|²/m is 0.04 eV, as a mean over polarisations. The first transition at that point whose mean Kane energy is 1 eV or more lies 2.12 eV higher. But absorption is strong just above that gap, so the transition across the least direct gap doesn't describe the edge.", "Up to 10 eV, the mean ε₂, smoothed, has peaks of 35 at 3.6 eV, 17 at 4.6 eV and 7.1 at 8.4 eV.", "The index rises by 1.5581 from 656 to 486 nm, for an Abbe number of 2.4, which doesn't count, since the crystal absorbs at or near those wavelengths.", "Sunlight (AM1.5G) offers 26.7 mA/cm² above the band gap of 1.57 eV, of which a film 500 nm thick on a mirror, with no reflection at its front, absorbs 5.9 by direct transitions. With only the radiative loss of a perfect absorber with that gap, a film's efficiency would be 6.7%. With so indirect a gap a real film also absorbs with a phonon's help, as silicon does, and could be far more efficient.", "Spin–orbit coupling, which is left out, narrows the least direct gap by 0.11 eV, and may move the onsets by as much."]}, "run_times": {"this_property": ["HSE06 single point with band energies (3 atoms, 7×7×7 k-mesh, bands at 4 k-points): 11 s on 16 vCPUs (AMD EPYC).", "r²SCAN single point with independent-particle optics, 2 runs (3 atoms, 7×7×7 k-mesh): 5 s (1 k-point for the optics, 16 empty bands) and 10 s (22 empty bands) on 4 vCPUs (AMD EPYC).", "Together these used 3.9 vCPU-minutes."]}}